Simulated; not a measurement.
{"formula": "TiCuP", "space_group": "Pnma", "property": "plasma frequency and Fermi velocity", "method": {"name": "r²SCAN", "program": "The DFT code and BoltzTraP2 26.3.1", "known_error": "In our tests on 28 metals, its plasma frequencies missed the measured ones by 13% in the median and were mostly too high, most of all in the magnets Fe and FeSn, at 1.7 and 2.6 times the measured."}, "notes": ["BoltzTraP2 interpolated the bands from 4081 irreducible k-points. The sums over the Fermi surface are at 300 K, without spin–orbit coupling. The plasma frequency is Drude's, unscreened. All electrons are taken to have one mean free path λ, which isn't calculated. Correlations that make electrons heavier are left out."], "structure": {"cell": {"a": 6.088, "b": 3.526, "c": 7.29}, "sites": [["Ti", "4c", 0.0301, 0.25, 0.163], ["Cu", "4c", 0.1393, 0.25, 0.5626], ["P", "4c", 0.2642, 0.25, 0.8655]], "relaxed_in": "r²SCAN", "starting_structure": "a calculated one from the Alexandria database"}, "values": {"plasma_frequency_eV": 2.27, "rms_fermi_velocity_1e5_m_per_s": 3.52, "resistivity_times_mean_free_path_1e-16_ohm_m2": 35.0, "lowest_plasma_frequency_eV": 2.16, "highest_plasma_frequency_eV": 2.38, "resistivity_times_mean_free_path_along_best_axis_1e-16_ohm_m2": 33.5, "resistivity_times_mean_free_path_along_worst_axis_1e-16_ohm_m2": 36.5}, "ground_state": {"method": "r²SCAN", "program": "dft", "energy_above_hull_meV_per_atom": 82, "magnetic_order": "none"}, "notes_on_the_results": {"notes": ["The plasma frequency is 2.38 eV along c, 2.26 along a and 2.16 along b, with a root mean square of 2.27. On their own k-mesh, these sums have 0.21 states per eV and atom at the Fermi level.", "The resistivity times λ is 33.5 × 10⁻¹⁶ Ω m² along c, 35.3 along a and 36.5 along b, with a harmonic mean of 35.0."]}, "run_times": {"this_property": ["r²SCAN single point with band energies, 13 runs (12 atoms, 280 k-points): from 9 s (bands at 320 k-points) to 39 s (bands at 1,020 k-points) on 16 vCPUs, summing to 4.1 min.", "BoltzTraP2, band interpolation and Boltzmann transport, 4 runs (12 atoms): from 3 s (6 bands, 96 irreducible k-points) to 14 s (7 bands, 1,512 irreducible k-points) on 4 vCPUs (AMD EPYC), summing to 24 s.", "BoltzTraP2, band interpolation and Boltzmann transport (12 atoms, 7 bands, 4,081 irreducible k-points): 2.1 min on 32 vCPUs (AMD EPYC).", "Together these used 2.2 vCPU-hours."]}}